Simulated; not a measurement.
{"material": "amorphous Ta₁O₁.₈₂N₀.₄₅ on 4H-SiC", "family": "amorphous insulators on GaN and silicon carbide", "design": {"channel": "4H-SiC", "host": "Ta", "guest": null, "share": 0.2, "nitrogen": 0.2}, "what": "one periodic stack of amorphous Ta₁O₁.₈₂N₀.₄₅ and 4H-SiC(0001), with two interfaces", "formula": "Ta29C120H24N15O62Si120", "method": "Quenched from the melt with the learned potential PET-MAD, and partly relaxed in r²SCAN with the channel's inner planes held. The barriers use this stack's line-up, HSE06 edges for the channel, and dielectric-dependent PBE0 edges for the vibrating glass. The channel is two mirrored halves, whose backs are capped with hydrogen and face each other across a gap.", "check_against_measurements": {"summary": "Barriers for holes were compared with 18 photoemission values from three groups, mostly of simple oxides on GaN. A change of insulator within one group's values was 0.63 eV off, against 1.03 eV for predicting no change, but among the metal oxides alone it was hardly better than predicting no change. Barriers for electrons failed the same check (1.6 eV off, no better than no change), and oxynitrides, the interface's own dipole and the other properties are unchecked.", "properties": {"barrier for holes": {"bar": "missed, with an error in a change of 0.63 eV, where 0.5 was allowed and predicting no change gives 1.03", "least_change_taken_as_resolved": "0.65 eV"}}, "failed": {"barrier for electrons": "an error in a change of 1.63 eV, against a bar of 0.50 and 1.60 for predicting no change"}}, "known_limit": "Against 12 measured cases on GaN and SiC, ten of this method's conduction edges were within about 0.8 eV, as often high as low. MgO's was about 3 eV too low, and that of an oxide of Al and Ti 1.5 eV too high. So a change in the barrier for electrons between insulators was no better than predicting none.", "caveats": ["By our own rule, a cell is partly crystallised if its cations' strongest Bragg peak is over half a perfect crystal's. Glassy ones have 0.15 to 0.4 of it, and some lie between.", "The hybrid's gaps of these glasses can miss those of real films by about 2 eV either way. Silica's is 9.9 eV against a measured 8.9 (Afanas'ev and Stesmans, 2000), and MgO's barriers on GaN are 2.3 eV for holes and 0.1 for electrons, against a measured 1.2 and 2.8 (Supardan and colleagues, 2019)."], "quench_ps": 13.8, "partly_crystallised": false, "strongest_bragg_peak_of_the_cations": 0.251, "barriers_ev": {"electrons": -0.118, "holes": 1.156}, "r2scan_gap_at_one_k_point_ev": 2.045, "largest_force_left_ev_angstrom": 0.088, "structure_from_learned_potential": {"lattice_angstrom": [[9.228, 5.328, 0.0], [-9.228, 5.328, 0.0], [0.0, 0.0, 46.029]], "sites_fractional": [["Si", 0.9974, 0.5069, 0.5961], ["Si", 0.1675, 0.8369, 0.5948], ["Si", 0.9987, 0.0047, 0.5952], ["Si", 0.1682, 0.3384, 0.596], ["Si", 0.3296, 0.6687, 0.5955], ["Si", 0.3287, 0.1651, 0.5951], ["Si", 0.4964, 0.5028, 0.5951], ["Si", 0.665, 0.8377, 0.5951], ["Si", 0.5005, 0.0052, 0.5964], ["Si", 0.6676, 0.3382, 0.5961], ["Si", 0.8306, 0.6719, 0.5951], ["Si", 0.8322, 0.1691, 0.5948], ["C", 0.164, 0.669, 0.5815], ["C", 0.3329, 0.0017, 0.5809], ["C", 0.1646, 0.1701, 0.5819], ["C", 0.3317, 0.5034, 0.581], ["C", 0.4982, 0.8361, 0.5825], ["C", 0.4985, 0.3347, 0.5828], ["C", 0.6638, 0.6702, 0.5818], ["C", 0.8323, 0.0024, 0.581], ["C", 0.667, 0.1714, 0.5821], ["C", 0.832, 0.5043, 0.5815], ["C", 0.0002, 0.8381, 0.5823], ["C", 0.9998, 0.3387, 0.5831], ["Si", 0.1661, 0.6668, 0.5407], ["Si", 0.3334, 0.0001, 0.5406], ["Si", 0.1662, 0.1672, 0.5408], ["Si", 0.333, 0.5006, 0.5406], ["Si", 0.4996, 0.8337, 0.5411], ["Si", 0.4998, 0.3334, 0.5412], ["Si", 0.6659, 0.6673, 0.5408], ["Si", 0.8331, 0.0002, 0.5404], ["Si", 0.6665, 0.1675, 0.541], ["Si", 0.8332, 0.5005, 0.5408], ["Si", 0.0002, 0.8343, 0.5409], ["Si", 0.0001, 0.3347, 0.5413], ["C", 0.1667, 0.5, 0.5271], ["C", 0.3333, 0.8333, 0.5271], ["C", 0.1667, 1.0, 0.5271], ["C", 0.3333, 0.3333, 0.5271], ["C", 0.5, 0.6667, 0.5271], ["C", 0.5, 0.1667, 0.5271], ["C", 0.6667, 0.5, 0.5271], ["C", 0.8333, 0.8333, 0.5271], ["C", 0.6667, 1.0, 0.5271], ["C", 0.8333, 0.3333, 0.5271], ["C", 0.0, 0.6667, 0.5271], ["C", 0.0, 0.1667, 0.5271], ["Si", 0.1667, 0.5, 0.486], ["Si", 0.3333, 0.8333, 0.486], ["Si", 0.1667, 1.0, 0.486], ["Si", 0.3333, 0.3333, 0.486], ["Si", 0.5, 0.6667, 0.486], ["Si", 0.5, 0.1667, 0.486], ["Si", 0.6667, 0.5, 0.486], ["Si", 0.8333, 0.8333, 0.486], ["Si", 0.6667, 1.0, 0.486], ["Si", 0.8333, 0.3333, 0.486], ["Si", 0.0, 0.6667, 0.486], ["Si", 0.0, 0.1667, 0.486], ["C", 0.1667, 0.6667, 0.4723], ["C", 0.3333, 0.0, 0.4723], ["C", 0.1667, 0.1667, 0.4723], ["C", 0.3333, 0.5, 0.4723], ["C", 0.5, 0.8333, 0.4723], ["C", 0.5, 0.3333, 0.4723], ["C", 0.6667, 0.6667, 0.4723], ["C", 0.8333, 0.0, 0.4723], ["C", 0.6667, 0.1667, 0.4723], ["C", 0.8333, 0.5, 0.4723], ["C", 0.0, 0.8333, 0.4723], ["C", 0.0, 0.3333, 0.4723], ["Si", 0.1667, 0.6667, 0.4312], ["Si", 0.3333, 0.0, 0.4312], ["Si", 0.1667, 0.1667, 0.4312], ["Si", 0.3333, 0.5, 0.4312], ["Si", 0.5, 0.8333, 0.4312], ["Si", 0.5, 0.3333, 0.4312], ["Si", 0.6667, 0.6667, 0.4312], ["Si", 0.8333, 0.0, 0.4312], ["Si", 0.6667, 0.1667, 0.4312], ["Si", 0.8333, 0.5, 0.4312], ["Si", 0.0, 0.8333, 0.4312], ["Si", 0.0, 0.3333, 0.4312], ["C", 1.0, 0.5, 0.4177], ["C", 0.1667, 0.8333, 0.4177], ["C", 0.0, 0.0, 0.4177], ["C", 0.1667, 0.3333, 0.4177], ["C", 0.3333, 0.6667, 0.4177], ["C", 0.3333, 0.1667, 0.4177], ["C", 0.5, 0.5, 0.4177], ["C", 0.6667, 0.8333, 0.4177], ["C", 0.5, 1.0, 0.4177], ["C", 0.6667, 0.3333, 0.4177], ["C", 0.8333, 0.6667, 0.4177], ["C", 0.8333, 0.1667, 0.4177], ["Si", 1.0, 0.5, 0.3766], ["Si", 0.1667, 0.8333, 0.3766], ["Si", 0.0, 0.0, 0.3766], ["Si", 0.1667, 0.3333, 0.3766], ["Si", 0.3333, 0.6667, 0.3766], ["Si", 0.3333, 0.1667, 0.3766], ["Si", 0.5, 0.5, 0.3766], ["Si", 0.6667, 0.8333, 0.3766], ["Si", 0.5, 1.0, 0.3766], ["Si", 0.6667, 0.3333, 0.3766], ["Si", 0.8333, 0.6667, 0.3766], ["Si", 0.8333, 0.1667, 0.3766], ["C", 0.1667, 0.6667, 0.3629], ["C", 0.3333, 0.0, 0.3629], ["C", 0.1667, 0.1667, 0.3629], ["C", 0.3333, 0.5, 0.3629], ["C", 0.5, 0.8333, 0.3629], ["C", 0.5, 0.3333, 0.3629], ["C", 0.6667, 0.6667, 0.3629], ["C", 0.8333, 0.0, 0.3629], ["C", 0.6667, 0.1667, 0.3629], ["C", 0.8333, 0.5, 0.3629], ["C", 0.0, 0.8333, 0.3629], ["C", 0.0, 0.3333, 0.3629], ["H", 0.1667, 0.6667, 0.3396], ["H", 0.3333, 0.0, 0.3396], ["H", 0.1667, 0.1667, 0.3396], ["H", 0.3333, 0.5, 0.3396], ["H", 0.5, 0.8333, 0.3396], ["H", 0.5, 0.3333, 0.3396], ["H", 0.6667, 0.6667, 0.3396], ["H", 0.8333, 0.0, 0.3396], ["H", 0.6667, 0.1667, 0.3396], ["H", 0.8333, 0.5, 0.3396], ["H", 0.0, 0.8333, 0.3396], ["H", 0.0, 0.3333, 0.3396], ["Si", 0.9933, 0.4985, 0.9992], ["Si", 0.1739, 0.8393, 0.9964], ["Si", 0.0047, 0.0003, 0.0014], ["Si", 0.1691, 0.3371, 0.0007], ["Si", 0.3333, 0.6707, 0.0007], ["Si", 0.3368, 0.171, 0.0003], ["Si", 0.5056, 0.5111, 0.9981], ["Si", 0.6728, 0.8388, 0.0014], ["Si", 0.5041, 0.0067, 0.0002], ["Si", 0.6648, 0.3353, 0.0019], ["Si", 0.8353, 0.6675, 0.0006], ["Si", 0.8414, 0.171, 0.9997], ["C", 0.1637, 0.668, 0.0121], ["C", 0.336, 0.0037, 0.0136], ["C", 0.17, 0.1699, 0.014], ["C", 0.3372, 0.5049, 0.013], ["C", 0.503, 0.8379, 0.0136], ["C", 0.5002, 0.34, 0.0134], ["C", 0.6705, 0.671, 0.0141], ["C", 0.8384, 0.0042, 0.0141], ["C", 0.6718, 0.1705, 0.0134], ["C", 0.8316, 0.5005, 0.0145], ["C", 0.0045, 0.8326, 0.0132], ["C", 0.0026, 0.3382, 0.0139], ["Si", 0.1655, 0.667, 0.0539], ["Si", 0.3331, 0.0, 0.0545], ["Si", 0.1674, 0.1671, 0.0548], ["Si", 0.3343, 0.5009, 0.0544], ["Si", 0.5004, 0.8342, 0.0547], ["Si", 0.4997, 0.3349, 0.0546], ["Si", 0.6671, 0.667, 0.0548], ["Si", 0.8343, 0.0009, 0.0549], ["Si", 0.6677, 0.1672, 0.0547], ["Si", 0.8333, 0.5002, 0.0551], ["Si", 0.0014, 0.8328, 0.0544], ["Si", 0.0003, 0.3345, 0.0547], ["C", 0.1667, 0.5, 0.0683], ["C", 0.3333, 0.8333, 0.0683], ["C", 0.1667, 1.0, 0.0683], ["C", 0.3333, 0.3333, 0.0683], ["C", 0.5, 0.6667, 0.0683], ["C", 0.5, 0.1667, 0.0683], ["C", 0.6667, 0.5, 0.0683], ["C", 0.8333, 0.8333, 0.0683], ["C", 0.6667, 1.0, 0.0683], ["C", 0.8333, 0.3333, 0.0683], ["C", 0.0, 0.6667, 0.0683], ["C", 0.0, 0.1667, 0.0683], ["Si", 0.1667, 0.5, 0.1094], ["Si", 0.3333, 0.8333, 0.1094], ["Si", 0.1667, 1.0, 0.1094], ["Si", 0.3333, 0.3333, 0.1094], ["Si", 0.5, 0.6667, 0.1094], ["Si", 0.5, 0.1667, 0.1094], ["Si", 0.6667, 0.5, 0.1094], ["Si", 0.8333, 0.8333, 0.1094], ["Si", 0.6667, 1.0, 0.1094], ["Si", 0.8333, 0.3333, 0.1094], ["Si", 0.0, 0.6667, 0.1094], ["Si", 0.0, 0.1667, 0.1094], ["C", 0.1667, 0.6667, 0.1231], ["C", 0.3333, 0.0, 0.1231], ["C", 0.1667, 0.1667, 0.1231], ["C", 0.3333, 0.5, 0.1231], ["C", 0.5, 0.8333, 0.1231], ["C", 0.5, 0.3333, 0.1231], ["C", 0.6667, 0.6667, 0.1231], ["C", 0.8333, 0.0, 0.1231], ["C", 0.6667, 0.1667, 0.1231], ["C", 0.8333, 0.5, 0.1231], ["C", 0.0, 0.8333, 0.1231], ["C", 0.0, 0.3333, 0.1231], ["Si", 0.1667, 0.6667, 0.1641], ["Si", 0.3333, 0.0, 0.1641], ["Si", 0.1667, 0.1667, 0.1641], ["Si", 0.3333, 0.5, 0.1641], ["Si", 0.5, 0.8333, 0.1641], ["Si", 0.5, 0.3333, 0.1641], ["Si", 0.6667, 0.6667, 0.1641], ["Si", 0.8333, 0.0, 0.1641], ["Si", 0.6667, 0.1667, 0.1641], ["Si", 0.8333, 0.5, 0.1641], ["Si", 0.0, 0.8333, 0.1641], ["Si", 0.0, 0.3333, 0.1641], ["C", 1.0, 0.5, 0.1777], ["C", 0.1667, 0.8333, 0.1777], ["C", 0.0, 0.0, 0.1777], ["C", 0.1667, 0.3333, 0.1777], ["C", 0.3333, 0.6667, 0.1777], ["C", 0.3333, 0.1667, 0.1777], ["C", 0.5, 0.5, 0.1777], ["C", 0.6667, 0.8333, 0.1777], ["C", 0.5, 1.0, 0.1777], ["C", 0.6667, 0.3333, 0.1777], ["C", 0.8333, 0.6667, 0.1777], ["C", 0.8333, 0.1667, 0.1777], ["Si", 1.0, 0.5, 0.2188], ["Si", 0.1667, 0.8333, 0.2188], ["Si", 0.0, 0.0, 0.2188], ["Si", 0.1667, 0.3333, 0.2188], ["Si", 0.3333, 0.6667, 0.2188], ["Si", 0.3333, 0.1667, 0.2188], ["Si", 0.5, 0.5, 0.2188], ["Si", 0.6667, 0.8333, 0.2188], ["Si", 0.5, 1.0, 0.2188], ["Si", 0.6667, 0.3333, 0.2188], ["Si", 0.8333, 0.6667, 0.2188], ["Si", 0.8333, 0.1667, 0.2188], ["C", 0.1667, 0.6667, 0.2325], ["C", 0.3333, 0.0, 0.2325], ["C", 0.1667, 0.1667, 0.2325], ["C", 0.3333, 0.5, 0.2325], ["C", 0.5, 0.8333, 0.2325], ["C", 0.5, 0.3333, 0.2325], ["C", 0.6667, 0.6667, 0.2325], ["C", 0.8333, 0.0, 0.2325], ["C", 0.6667, 0.1667, 0.2325], ["C", 0.8333, 0.5, 0.2325], ["C", 0.0, 0.8333, 0.2325], ["C", 0.0, 0.3333, 0.2325], ["H", 0.1667, 0.6667, 0.2558], ["H", 0.3333, 0.0, 0.2558], ["H", 0.1667, 0.1667, 0.2558], ["H", 0.3333, 0.5, 0.2558], ["H", 0.5, 0.8333, 0.2558], ["H", 0.5, 0.3333, 0.2558], ["H", 0.6667, 0.6667, 0.2558], ["H", 0.8333, 0.0, 0.2558], ["H", 0.6667, 0.1667, 0.2558], ["H", 0.8333, 0.5, 0.2558], ["H", 0.0, 0.8333, 0.2558], ["H", 0.0, 0.3333, 0.2558], ["N", 0.866, 0.2191, 0.9044], ["Ta", 0.3023, 0.2122, 0.7067], ["N", 0.3954, 0.8994, 0.8416], ["N", 0.0469, 0.1218, 0.9178], ["O", 0.1979, 0.5353, 0.6813], ["N", 0.0389, 0.8585, 0.9073], ["O", 0.6097, 0.7939, 0.7337], ["Ta", 0.8123, 0.5296, 0.6543], ["N", 0.5001, 0.0174, 0.6332], ["N", 0.9423, 0.5742, 0.9074], ["N", 0.823, 0.6718, 0.6321], ["O", 0.5046, 0.6499, 0.6783], ["O", 0.9857, 0.639, 0.682], ["O", 0.8067, 0.3408, 0.8496], ["Ta", 0.1703, 0.6692, 0.6606], ["O", 0.8957, 0.882, 0.8593], ["O", 0.714, 0.5364, 0.6907], ["Ta", 0.1245, 0.5956, 0.8966], ["Ta", 0.8746, 0.7316, 0.8876], ["O", 0.0102, 0.3218, 0.7499], ["O", 0.1619, 0.3331, 0.9658], ["N", 0.4634, 0.2836, 0.7892], ["Ta", 0.9651, 0.5123, 0.8333], ["O", 0.9858, 0.0102, 0.6316], ["O", 0.8523, 0.1317, 0.6855], ["Ta", 0.4374, 0.9445, 0.8023], ["O", 0.864, 0.1766, 0.9646], ["O", 0.7092, 0.0369, 0.8654], ["O", 0.6235, 0.6692, 0.7909], ["O", 0.5242, 0.5445, 0.9627], ["O", 0.1784, 0.8371, 0.6308], ["O", 0.3466, 0.1723, 0.9643], ["O", 0.0857, 0.9533, 0.7494], ["O", 0.5183, 0.1708, 0.8654], ["O", 0.9786, 0.8734, 0.8041], ["Ta", 0.9485, 0.9431, 0.7205], ["O", 0.513, 0.5276, 0.7345], ["O", 0.5979, 0.1263, 0.7919], ["O", 0.2098, 0.0191, 0.8544], ["N", 0.2695, 0.9558, 0.7879], ["Ta", 0.5012, 0.1675, 0.9381], ["O", 0.8827, 0.397, 0.7082], ["O", 0.3269, 0.1049, 0.9133], ["O", 0.8122, 0.8681, 0.6861], ["Ta", 0.0722, 0.8106, 0.7793], ["Ta", 0.8563, 0.2158, 0.722], ["O", 0.3343, 0.6898, 0.9656], ["Ta", 0.8089, 0.4964, 0.9381], ["Ta", 0.062, 0.0332, 0.8348], ["O", 0.0193, 0.6363, 0.8007], ["Ta", 0.1222, 0.3398, 0.7828], ["O", 0.1464, 0.4614, 0.9178], ["O", 0.8855, 0.0515, 0.7383], ["N", 0.5078, 0.0205, 0.9626], ["O", 0.4808, 0.5053, 0.6302], ["Ta", 0.2802, 0.154, 0.7747], ["N", 0.2033, 0.8594, 0.9588], ["O", 0.3277, 0.3645, 0.6853], ["Ta", 0.4983, 0.657, 0.7658], ["O", 0.0189, 0.9893, 0.9667], ["O", 0.4118, 0.1527, 0.6839], ["O", 0.9513, 0.4796, 0.9638], ["O", 0.022, 0.3885, 0.809], ["O", 0.0359, 0.6775, 0.7449], ["O", 0.9915, 0.5275, 0.6326], ["O", 0.65, 0.3324, 0.9658], ["N", 0.1415, 0.1779, 0.7999], ["O", 0.4467, 0.7994, 0.7821], ["O", 0.6805, 0.161, 0.7377], ["O", 0.3084, 0.1395, 0.6299], ["Ta", 0.3561, 0.9863, 0.8732], ["O", 0.7723, 0.8434, 0.9063], ["O", 0.7386, 0.4428, 0.7513], ["O", 0.8262, 0.6481, 0.9648], ["O", 0.9083, 0.6342, 0.8538], ["O", 0.8368, 0.7348, 0.7288], ["Ta", 0.8324, 0.0034, 0.6529], ["N", 0.308, 0.6543, 0.6326], ["Ta", 0.8774, 0.5652, 0.7215], ["O", 0.2842, 0.8436, 0.6801], ["O", 0.67, 0.3116, 0.915], ["O", 0.1849, 0.3503, 0.6314], ["O", 0.708, 0.5901, 0.9144], ["O", 0.1254, 0.5579, 0.8565], ["O", 0.8337, 0.1554, 0.6303], ["Ta", 0.7058, 0.1996, 0.879], ["O", 0.4174, 0.1684, 0.7383], ["O", 0.1127, 0.0643, 0.696], ["O", 0.5079, 0.0267, 0.9091], ["O", 0.3019, 0.5023, 0.7787], ["N", 0.0213, 0.1583, 0.8558], ["Ta", 0.6261, 0.7111, 0.9346], ["O", 0.4849, 0.742, 0.921], ["N", 0.2657, 0.795, 0.9006], ["O", 0.6784, 0.8587, 0.6313], ["Ta", 0.366, 0.8399, 0.9391], ["Ta", 0.1392, 0.0038, 0.9344], ["Ta", 0.6301, 0.669, 0.7074], ["O", 0.2368, 0.2539, 0.7441], ["Ta", 0.3508, 0.0119, 0.6532], ["O", 0.6877, 0.3594, 0.6318], ["Ta", 0.334, 0.5059, 0.6553], ["Ta", 0.8878, 0.0548, 0.8852], ["O", 0.6857, 0.841, 0.9659], ["Ta", 0.0155, 0.2647, 0.9349], ["Ta", 0.5866, 0.256, 0.7629]]}, "structure_after_r2scan": {"lattice_angstrom": [[9.228, 5.328, 0.0], [-9.228, 5.328, 0.0], [0.0, 0.0, 46.029]], "sites_fractional": [["Si", 0.997, 0.5028, 0.5955], ["Si", 0.1669, 0.8331, 0.5948], ["Si", 0.9981, 1.0, 0.5948], ["Si", 0.1667, 0.3338, 0.5956], ["Si", 0.3286, 0.664, 0.5956], ["Si", 0.3279, 0.1612, 0.5951], ["Si", 0.4946, 0.4983, 0.595], ["Si", 0.6634, 0.8327, 0.5948], ["Si", 0.4997, 0.0014, 0.5962], ["Si", 0.6665, 0.3335, 0.5953], ["Si", 0.8291, 0.6672, 0.5951], ["Si", 0.8311, 0.1638, 0.5952], ["C", 0.1638, 0.6659, 0.5815], ["C", 0.3322, 0.9985, 0.5809], ["C", 0.1639, 0.1663, 0.5819], ["C", 0.3305, 0.4995, 0.5809], ["C", 0.4971, 0.8325, 0.5825], ["C", 0.4973, 0.3311, 0.5828], ["C", 0.6626, 0.6659, 0.5818], ["C", 0.8314, 0.9983, 0.5809], ["C", 0.6667, 0.1673, 0.5821], ["C", 0.8314, 0.5007, 0.5812], ["C", 0.9993, 0.8338, 0.5824], ["C", 0.9982, 0.3342, 0.5833], ["Si", 0.1662, 0.6664, 0.5406], ["Si", 0.3333, 0.9995, 0.5405], ["Si", 0.1661, 0.1666, 0.5408], ["Si", 0.3328, 0.5, 0.5405], ["Si", 0.4992, 0.833, 0.5411], ["Si", 0.4995, 0.3327, 0.5411], ["Si", 0.6657, 0.6665, 0.5407], ["Si", 0.8329, 0.9995, 0.5404], ["Si", 0.6666, 0.1666, 0.5409], ["Si", 0.8332, 0.5, 0.5406], ["Si", 0.0, 0.8334, 0.5409], ["Si", 0.9997, 0.3337, 0.5412], ["C", 0.1667, 0.5, 0.5271], ["C", 0.3333, 0.8333, 0.5271], ["C", 0.1667, 1.0, 0.5271], ["C", 0.3333, 0.3333, 0.5271], ["C", 0.5, 0.6667, 0.5271], ["C", 0.5, 0.1667, 0.5271], ["C", 0.6667, 0.5, 0.5271], ["C", 0.8333, 0.8333, 0.5271], ["C", 0.6667, 1.0, 0.5271], ["C", 0.8333, 0.3333, 0.5271], ["C", 0.0, 0.6667, 0.5271], ["C", 0.0, 0.1667, 0.5271], ["Si", 0.1667, 0.5, 0.486], ["Si", 0.3333, 0.8333, 0.486], ["Si", 0.1667, 1.0, 0.486], ["Si", 0.3333, 0.3333, 0.486], ["Si", 0.5, 0.6667, 0.486], ["Si", 0.5, 0.1667, 0.486], ["Si", 0.6667, 0.5, 0.486], ["Si", 0.8333, 0.8333, 0.486], ["Si", 0.6667, 1.0, 0.486], ["Si", 0.8333, 0.3333, 0.486], ["Si", 0.0, 0.6667, 0.486], ["Si", 0.0, 0.1667, 0.486], ["C", 0.1667, 0.6667, 0.4723], ["C", 0.3333, 0.0, 0.4723], ["C", 0.1667, 0.1667, 0.4723], ["C", 0.3333, 0.5, 0.4723], ["C", 0.5, 0.8333, 0.4723], ["C", 0.5, 0.3333, 0.4723], ["C", 0.6667, 0.6667, 0.4723], ["C", 0.8333, 0.0, 0.4723], ["C", 0.6667, 0.1667, 0.4723], ["C", 0.8333, 0.5, 0.4723], ["C", 0.0, 0.8333, 0.4723], ["C", 0.0, 0.3333, 0.4723], ["Si", 0.1667, 0.6667, 0.4312], ["Si", 0.3333, 0.0, 0.4312], ["Si", 0.1667, 0.1667, 0.4312], ["Si", 0.3333, 0.5, 0.4312], ["Si", 0.5, 0.8333, 0.4312], ["Si", 0.5, 0.3333, 0.4312], ["Si", 0.6667, 0.6667, 0.4312], ["Si", 0.8333, 0.0, 0.4312], ["Si", 0.6667, 0.1667, 0.4312], ["Si", 0.8333, 0.5, 0.4312], ["Si", 0.0, 0.8333, 0.4312], ["Si", 0.0, 0.3333, 0.4312], ["C", 1.0, 0.5, 0.4177], ["C", 0.1667, 0.8333, 0.4177], ["C", 0.0, 0.0, 0.4177], ["C", 0.1667, 0.3333, 0.4177], ["C", 0.3333, 0.6667, 0.4177], ["C", 0.3333, 0.1667, 0.4177], ["C", 0.5, 0.5, 0.4177], ["C", 0.6667, 0.8333, 0.4177], ["C", 0.5, 1.0, 0.4177], ["C", 0.6667, 0.3333, 0.4177], ["C", 0.8333, 0.6667, 0.4177], ["C", 0.8333, 0.1667, 0.4177], ["Si", 1.0, 0.5, 0.3766], ["Si", 0.1667, 0.8333, 0.3766], ["Si", 0.0, 0.0, 0.3766], ["Si", 0.1667, 0.3333, 0.3766], ["Si", 0.3333, 0.6667, 0.3766], ["Si", 0.3333, 0.1667, 0.3766], ["Si", 0.5, 0.5, 0.3766], ["Si", 0.6667, 0.8333, 0.3766], ["Si", 0.5, 1.0, 0.3766], ["Si", 0.6667, 0.3333, 0.3766], ["Si", 0.8333, 0.6667, 0.3766], ["Si", 0.8333, 0.1667, 0.3766], ["C", 0.1667, 0.6667, 0.3629], ["C", 0.3333, 0.0, 0.3629], ["C", 0.1667, 0.1667, 0.3629], ["C", 0.3333, 0.5, 0.3629], ["C", 0.5, 0.8333, 0.3629], ["C", 0.5, 0.3333, 0.3629], ["C", 0.6667, 0.6667, 0.3629], ["C", 0.8333, 0.0, 0.3629], ["C", 0.6667, 0.1667, 0.3629], ["C", 0.8333, 0.5, 0.3629], ["C", 0.0, 0.8333, 0.3629], ["C", 0.0, 0.3333, 0.3629], ["H", 0.1667, 0.6667, 0.3396], ["H", 0.3333, 0.0, 0.3396], ["H", 0.1667, 0.1667, 0.3396], ["H", 0.3333, 0.5, 0.3396], ["H", 0.5, 0.8333, 0.3396], ["H", 0.5, 0.3333, 0.3396], ["H", 0.6667, 0.6667, 0.3396], ["H", 0.8333, 0.0, 0.3396], ["H", 0.6667, 0.1667, 0.3396], ["H", 0.8333, 0.5, 0.3396], ["H", 0.0, 0.8333, 0.3396], ["H", 0.0, 0.3333, 0.3396], ["Si", 0.993, 0.4952, 0.9996], ["Si", 0.1729, 0.8354, 0.997], ["Si", 0.0045, 0.9968, 0.001], ["Si", 0.1683, 0.3337, 0.0006], ["Si", 0.3319, 0.6662, 0.0009], ["Si", 0.3368, 0.1683, 0.0002], ["Si", 0.5042, 0.5069, 0.9987], ["Si", 0.6724, 0.8353, 0.0014], ["Si", 0.5031, 0.0026, 0.0004], ["Si", 0.664, 0.3317, 0.0022], ["Si", 0.8338, 0.6639, 0.0005], ["Si", 0.8411, 0.1676, 0.9995], ["C", 0.1634, 0.6648, 0.0124], ["C", 0.3356, 0.001, 0.0136], ["C", 0.1696, 0.1668, 0.0137], ["C", 0.3359, 0.5014, 0.0131], ["C", 0.5023, 0.8342, 0.0134], ["C", 0.4997, 0.3369, 0.0135], ["C", 0.6697, 0.668, 0.0141], ["C", 0.8381, 0.001, 0.0138], ["C", 0.6714, 0.1672, 0.0133], ["C", 0.8309, 0.4978, 0.0146], ["C", 0.0032, 0.8294, 0.0131], ["C", 0.0021, 0.3351, 0.0139], ["Si", 0.1653, 0.6663, 0.0541], ["Si", 0.333, 0.9996, 0.0545], ["Si", 0.1674, 0.1665, 0.0547], ["Si", 0.3339, 0.5001, 0.0544], ["Si", 0.5003, 0.8336, 0.0547], ["Si", 0.4995, 0.3343, 0.0547], ["Si", 0.6671, 0.6665, 0.0548], ["Si", 0.8344, 0.0003, 0.0548], ["Si", 0.6677, 0.1665, 0.0547], ["Si", 0.833, 0.4997, 0.0551], ["Si", 0.0009, 0.8321, 0.0543], ["Si", 0.0002, 0.3338, 0.0547], ["C", 0.1667, 0.5, 0.0683], ["C", 0.3333, 0.8333, 0.0683], ["C", 0.1667, 1.0, 0.0683], ["C", 0.3333, 0.3333, 0.0683], ["C", 0.5, 0.6667, 0.0683], ["C", 0.5, 0.1667, 0.0683], ["C", 0.6667, 0.5, 0.0683], ["C", 0.8333, 0.8333, 0.0683], ["C", 0.6667, 1.0, 0.0683], ["C", 0.8333, 0.3333, 0.0683], ["C", 0.0, 0.6667, 0.0683], ["C", 0.0, 0.1667, 0.0683], ["Si", 0.1667, 0.5, 0.1094], ["Si", 0.3333, 0.8333, 0.1094], ["Si", 0.1667, 1.0, 0.1094], ["Si", 0.3333, 0.3333, 0.1094], ["Si", 0.5, 0.6667, 0.1094], ["Si", 0.5, 0.1667, 0.1094], ["Si", 0.6667, 0.5, 0.1094], ["Si", 0.8333, 0.8333, 0.1094], ["Si", 0.6667, 1.0, 0.1094], ["Si", 0.8333, 0.3333, 0.1094], ["Si", 0.0, 0.6667, 0.1094], ["Si", 0.0, 0.1667, 0.1094], ["C", 0.1667, 0.6667, 0.1231], ["C", 0.3333, 0.0, 0.1231], ["C", 0.1667, 0.1667, 0.1231], ["C", 0.3333, 0.5, 0.1231], ["C", 0.5, 0.8333, 0.1231], ["C", 0.5, 0.3333, 0.1231], ["C", 0.6667, 0.6667, 0.1231], ["C", 0.8333, 0.0, 0.1231], ["C", 0.6667, 0.1667, 0.1231], ["C", 0.8333, 0.5, 0.1231], ["C", 0.0, 0.8333, 0.1231], ["C", 0.0, 0.3333, 0.1231], ["Si", 0.1667, 0.6667, 0.1641], ["Si", 0.3333, 0.0, 0.1641], ["Si", 0.1667, 0.1667, 0.1641], ["Si", 0.3333, 0.5, 0.1641], ["Si", 0.5, 0.8333, 0.1641], ["Si", 0.5, 0.3333, 0.1641], ["Si", 0.6667, 0.6667, 0.1641], ["Si", 0.8333, 0.0, 0.1641], ["Si", 0.6667, 0.1667, 0.1641], ["Si", 0.8333, 0.5, 0.1641], ["Si", 0.0, 0.8333, 0.1641], ["Si", 0.0, 0.3333, 0.1641], ["C", 1.0, 0.5, 0.1777], ["C", 0.1667, 0.8333, 0.1777], ["C", 0.0, 0.0, 0.1777], ["C", 0.1667, 0.3333, 0.1777], ["C", 0.3333, 0.6667, 0.1777], ["C", 0.3333, 0.1667, 0.1777], ["C", 0.5, 0.5, 0.1777], ["C", 0.6667, 0.8333, 0.1777], ["C", 0.5, 1.0, 0.1777], ["C", 0.6667, 0.3333, 0.1777], ["C", 0.8333, 0.6667, 0.1777], ["C", 0.8333, 0.1667, 0.1777], ["Si", 1.0, 0.5, 0.2188], ["Si", 0.1667, 0.8333, 0.2188], ["Si", 0.0, 0.0, 0.2188], ["Si", 0.1667, 0.3333, 0.2188], ["Si", 0.3333, 0.6667, 0.2188], ["Si", 0.3333, 0.1667, 0.2188], ["Si", 0.5, 0.5, 0.2188], ["Si", 0.6667, 0.8333, 0.2188], ["Si", 0.5, 1.0, 0.2188], ["Si", 0.6667, 0.3333, 0.2188], ["Si", 0.8333, 0.6667, 0.2188], ["Si", 0.8333, 0.1667, 0.2188], ["C", 0.1667, 0.6667, 0.2325], ["C", 0.3333, 0.0, 0.2325], ["C", 0.1667, 0.1667, 0.2325], ["C", 0.3333, 0.5, 0.2325], ["C", 0.5, 0.8333, 0.2325], ["C", 0.5, 0.3333, 0.2325], ["C", 0.6667, 0.6667, 0.2325], ["C", 0.8333, 0.0, 0.2325], ["C", 0.6667, 0.1667, 0.2325], ["C", 0.8333, 0.5, 0.2325], ["C", 0.0, 0.8333, 0.2325], ["C", 0.0, 0.3333, 0.2325], ["H", 0.1667, 0.6667, 0.2558], ["H", 0.3333, 0.0, 0.2558], ["H", 0.1667, 0.1667, 0.2558], ["H", 0.3333, 0.5, 0.2558], ["H", 0.5, 0.8333, 0.2558], ["H", 0.5, 0.3333, 0.2558], ["H", 0.6667, 0.6667, 0.2558], ["H", 0.8333, 0.0, 0.2558], ["H", 0.6667, 0.1667, 0.2558], ["H", 0.8333, 0.5, 0.2558], ["H", 0.0, 0.8333, 0.2558], ["H", 0.0, 0.3333, 0.2558], ["N", 0.8653, 0.2027, 0.9042], ["Ta", 0.2995, 0.1955, 0.7064], ["N", 0.397, 0.8796, 0.8418], ["N", 0.049, 0.1123, 0.9176], ["O", 0.197, 0.5296, 0.6815], ["N", 0.037, 0.8471, 0.9064], ["O", 0.607, 0.76, 0.7356], ["Ta", 0.8111, 0.5176, 0.6532], ["N", 0.497, 0.0097, 0.633], ["N", 0.9444, 0.5643, 0.9085], ["N", 0.822, 0.6628, 0.6322], ["O", 0.4988, 0.626, 0.6794], ["O", 0.9807, 0.6183, 0.6823], ["O", 0.801, 0.3132, 0.85], ["Ta", 0.1701, 0.6629, 0.6606], ["O", 0.8852, 0.8539, 0.8585], ["O", 0.7092, 0.5113, 0.6903], ["Ta", 0.1246, 0.5838, 0.8963], ["Ta", 0.8711, 0.7117, 0.8875], ["O", 0.002, 0.2867, 0.7525], ["O", 0.1621, 0.3285, 0.9657], ["N", 0.4559, 0.2402, 0.789], ["Ta", 0.9568, 0.4836, 0.834], ["O", 0.9851, 0.9995, 0.6313], ["O", 0.8609, 0.1145, 0.6856], ["Ta", 0.4312, 0.9073, 0.8018], ["O", 0.8633, 0.1698, 0.9644], ["O", 0.7092, 0.0131, 0.8663], ["O", 0.625, 0.6233, 0.7907], ["O", 0.5215, 0.5359, 0.9631], ["O", 0.1787, 0.832, 0.6309], ["O", 0.3502, 0.168, 0.964], ["O", 0.081, 0.9192, 0.7493], ["O", 0.5161, 0.155, 0.8651], ["O", 0.9673, 0.8406, 0.8036], ["Ta", 0.9499, 0.9133, 0.7188], ["O", 0.507, 0.4927, 0.7335], ["O", 0.5921, 0.0841, 0.7895], ["O", 0.2066, 0.9925, 0.8532], ["N", 0.2582, 0.9113, 0.7878], ["Ta", 0.5022, 0.16, 0.9381], ["O", 0.8904, 0.372, 0.709], ["O", 0.3261, 0.0864, 0.9134], ["O", 0.8089, 0.8466, 0.6855], ["Ta", 0.0584, 0.7735, 0.7791], ["Ta", 0.8576, 0.1876, 0.7227], ["O", 0.3287, 0.68, 0.9655], ["Ta", 0.8067, 0.4856, 0.9387], ["Ta", 0.0538, 0.9997, 0.8343], ["O", 0.9936, 0.5943, 0.8], ["Ta", 0.1193, 0.3078, 0.7847], ["O", 0.1456, 0.448, 0.9166], ["O", 0.8869, 0.0207, 0.7371], ["N", 0.5055, 0.0121, 0.9624], ["O", 0.4762, 0.497, 0.6303], ["Ta", 0.2725, 0.113, 0.7745], ["N", 0.2007, 0.8519, 0.9588], ["O", 0.2991, 0.3381, 0.6851], ["Ta", 0.4979, 0.6186, 0.7671], ["O", 0.0196, 0.9819, 0.9663], ["O", 0.4223, 0.1537, 0.6838], ["O", 0.9505, 0.4745, 0.9643], ["O", 0.0283, 0.3639, 0.8114], ["O", 0.0246, 0.6412, 0.745], ["O", 0.9915, 0.522, 0.6321], ["O", 0.6479, 0.3245, 0.966], ["N", 0.135, 0.1416, 0.7996], ["O", 0.4448, 0.7574, 0.7848], ["O", 0.6761, 0.1276, 0.7356], ["O", 0.308, 0.1329, 0.63], ["Ta", 0.3576, 0.9713, 0.8723], ["O", 0.7733, 0.8282, 0.9067], ["O", 0.7236, 0.4042, 0.7489], ["O", 0.8218, 0.6418, 0.9646], ["O", 0.9071, 0.6109, 0.8548], ["O", 0.8339, 0.7073, 0.728], ["Ta", 0.8307, 0.9883, 0.6525], ["N", 0.3058, 0.6446, 0.6328], ["Ta", 0.8701, 0.5315, 0.7208], ["O", 0.2839, 0.8379, 0.68], ["O", 0.672, 0.2997, 0.9152], ["O", 0.1805, 0.3409, 0.6311], ["O", 0.7056, 0.5749, 0.9148], ["O", 0.1243, 0.5437, 0.8565], ["O", 0.8306, 0.1423, 0.6306], ["Ta", 0.7003, 0.1712, 0.88], ["O", 0.4065, 0.125, 0.7382], ["O", 0.1196, 0.0335, 0.6951], ["O", 0.5145, 0.0179, 0.9088], ["O", 0.3027, 0.4634, 0.7795], ["N", 0.0187, 0.1298, 0.8551], ["Ta", 0.6269, 0.7001, 0.9356], ["O", 0.4865, 0.7318, 0.9219], ["N", 0.2693, 0.784, 0.9011], ["O", 0.6741, 0.8463, 0.6311], ["Ta", 0.3674, 0.8306, 0.9392], ["Ta", 0.1395, 0.9852, 0.9347], ["Ta", 0.6268, 0.642, 0.7077], ["O", 0.2324, 0.2201, 0.7445], ["Ta", 0.3519, 0.0079, 0.6534], ["O", 0.686, 0.3493, 0.6311], ["Ta", 0.3275, 0.4925, 0.6555], ["Ta", 0.8906, 0.0349, 0.8858], ["O", 0.6863, 0.8352, 0.9658], ["Ta", 0.0162, 0.2532, 0.9348], ["Ta", 0.5776, 0.2159, 0.7615]]}, "definitions": "The barrier for holes is the channel's valence edge less the insulator's, and that for electrons is the insulator's conduction edge less the channel's. By our own rule, the glass's valence edge passes over one filled level for every 20 anions, which in oxides usually puts it 0.2 to 0.7 eV under the highest, and with nitrogen can put it further. Its conduction edge passes over up to as many empty levels that are spread over fewer than ten atoms.", "run_times": ["r²SCAN and HSE06 on the channel's crystal (8 atoms): 8 s on 16 vCPUs (Intel Xeon).", "melt, quench and vibrations of the glass with PET-MAD, 6 runs (98 atoms): 875 to 1,927 s each on 4 vCPUs (AMD EPYC, Intel Xeon).", "r²SCAN relaxation of the glass in the DFT code, 6 runs (98 atoms): 231 to 606 s each on 16 vCPUs (AMD EPYC, Intel Xeon).", "levels of the glass in the DFT code, once with HSE06 and twice with dielectric-dependent PBE0, 6 runs (98 atoms): 158 to 317 s each on 16 vCPUs (AMD EPYC).", "melt and quench of the insulator on the channel with PET-MAD, 10 runs (274 atoms): 662 to 1,821 s each on 16 vCPUs (AMD EPYC, Intel Xeon).", "r²SCAN relaxation of the stack in the DFT code, 10 runs (370 atoms): 206 to 547 s each on 16 vCPUs (AMD EPYC, Intel Xeon)."]}